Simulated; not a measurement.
{"formula": "BaCa", "space_group": "Pmma", "property": "plasma frequency and Fermi velocity", "method": {"name": "r²SCAN", "program": "The DFT code and BoltzTraP2 26.3.1", "known_error": "In our tests on 28 metals, its plasma frequencies missed the measured ones by 13% in the median and were mostly too high, most of all in the magnets Fe and FeSn, at 1.7 and 2.6 times the measured."}, "notes": ["BoltzTraP2 interpolated the bands from 1106 irreducible k-points. The sums over the Fermi surface are at 300 K, without spin–orbit coupling. The plasma frequency is Drude's, unscreened. All electrons are taken to have one mean free path λ, which isn't calculated. Correlations that make electrons heavier are left out.", "These are the figures of the magnetic order that is given, and can change much with that order."], "caution": "The crystal's structure or ground state is in some doubt; see the notes after the results.", "values": {"plasma_frequency_eV": 1.55, "rms_fermi_velocity_1e5_m_per_s": 2.62, "resistivity_times_mean_free_path_1e-16_ohm_m2": 60.8, "lowest_plasma_frequency_eV": 1.09, "highest_plasma_frequency_eV": 2.04, "resistivity_times_mean_free_path_along_best_axis_1e-16_ohm_m2": 38.3, "resistivity_times_mean_free_path_along_worst_axis_1e-16_ohm_m2": 112}, "structure": {"cell": {"a": 6.856, "b": 4.315, "c": 7.366}, "sites": [["Ba", "2e", 0.25, 0, 0.1778], ["Ca", "2f", 0.25, 0.5, 0.6619]], "relaxed_in": "r²SCAN", "starting_structure": "a calculated one from the Alexandria database"}, "ground_state": {"method": "r²SCAN", "program": "dft", "energy_above_hull_meV_per_atom": 0, "magnetic_order": "ferromagnetic"}, "notes_on_the_results": {"notes": ["The plasma frequency is 2.04 eV along a, 1.38 along b and 1.09 along c, with a root mean square of 1.55.", "The resistivity times λ is 38.3 × 10⁻¹⁶ Ω m² along a, 69.9 along b and 112 along c, with a harmonic mean of 60.8.", "The mean plasma frequency is 1.37 eV for the majority spin and 0.73 eV for the minority spin, which add in squares. In these sums the two spins have 0.36 and 0.38 states per eV and atom, with root-mean-square velocities of 3.31 and 1.71 × 10⁵ m/s. With one relaxation time, the current's spin polarisation is 56%, in favour of the majority spin.", "The remaining notes are on the crystal's structure and ground state.", "DFT often gives a metal weak moments that the real one lacks, so this one's may not be real."]}, "run_times": {"this_property": ["r²SCAN single point with band energies, 7 runs (4 atoms, 924 k-points, spin-polarised): from 22 s (bands at 69 k-points) to 45 s (bands at 1,106 k-points) on 16 vCPUs, summing to 3.6 min.", "BoltzTraP2, band interpolation and Boltzmann transport, 4 runs (4 atoms, 10 bands): from 3 s (69 irreducible k-points) to 8 s (1,106 irreducible k-points) on 4 vCPUs (AMD EPYC), summing to 19 s.", "Together these used 59 vCPU-minutes."]}}